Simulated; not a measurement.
{"material": "amorphous Al₀.₈Ga₀.₂O₁.₅ on GaN", "family": "amorphous insulators on GaN and silicon carbide", "design": {"channel": "GaN", "host": "Al", "guest": "Ga", "share": 0.2, "nitrogen": 0}, "what": "one periodic stack of amorphous Al₀.₈Ga₀.₂O₁.₅ and GaN(0001), with two interfaces", "formula": "Al40Ga130H18N120O84", "method": "Quenched from the melt with the learned potential PET-MAD, and partly relaxed in r²SCAN with the channel's inner planes held. The barriers use this stack's line-up, HSE06 edges for the channel, and dielectric-dependent PBE0 edges for the vibrating glass. The channel is two mirrored halves, whose backs are capped with hydrogen and face each other across a gap.", "check_against_measurements": {"summary": "Barriers for holes were compared with 18 photoemission values from three groups, mostly of simple oxides on GaN. A change of insulator within one group's values was 0.63 eV off, against 1.03 eV for predicting no change, but among the metal oxides alone it was hardly better than predicting no change. Barriers for electrons failed the same check (1.6 eV off, no better than no change), and oxynitrides, the interface's own dipole and the other properties are unchecked.", "properties": {"barrier for holes": {"bar": "missed, with an error in a change of 0.63 eV, where 0.5 was allowed and predicting no change gives 1.03", "least_change_taken_as_resolved": "0.65 eV"}}, "failed": {"barrier for electrons": "an error in a change of 1.63 eV, against a bar of 0.50 and 1.60 for predicting no change"}}, "known_limit": "Against 12 measured cases on GaN and SiC, ten of this method's conduction edges were within about 0.8 eV, as often high as low. MgO's was about 3 eV too low, and that of an oxide of Al and Ti 1.5 eV too high. So a change in the barrier for electrons between insulators was no better than predicting none.", "caveats": ["By our own rule, a cell is partly crystallised if its cations' strongest Bragg peak is over half a perfect crystal's. Glassy ones have 0.15 to 0.4 of it, and some lie between.", "The hybrid's gaps of these glasses can miss those of real films by about 2 eV either way. Silica's is 9.9 eV against a measured 8.9 (Afanas'ev and Stesmans, 2000), and MgO's barriers on GaN are 2.3 eV for holes and 0.1 for electrons, against a measured 1.2 and 2.8 (Supardan and colleagues, 2019)."], "against_photoemission": "This very pair wasn't compared. In the check's Al₂O₃ on GaN, the insulator's conduction edge over the channel's valence edge is 0.13 eV above the median of 3 series of measurements (whose values span 0.8 eV), and the barrier for holes is within 0.1 eV of the median of 2 series of measurements (whose values span 0.8 eV). This design may miss by another amount.", "quench_ps": 13.8, "partly_crystallised": false, "strongest_bragg_peak_of_the_cations": 0.223, "barriers_ev": {"electrons": 2.156, "holes": 1.292}, "r2scan_gap_at_one_k_point_ev": 2.043, "largest_force_left_ev_angstrom": 0.095, "structure_from_learned_potential": {"lattice_angstrom": [[9.567, 5.524, 0.0], [-9.567, 5.524, 0.0], [0.0, 0.0, 45.638]], "sites_fractional": [["Ga", 0.9969, 0.4895, 0.6139], ["Ga", 0.1634, 0.8193, 0.6145], ["Ga", 0.0062, 0.9969, 0.616], ["Ga", 0.1646, 0.3217, 0.6147], ["Ga", 0.3272, 0.6579, 0.6127], ["Ga", 0.3355, 0.1598, 0.6139], ["Ga", 0.5034, 0.4903, 0.6163], ["Ga", 0.6639, 0.8205, 0.616], ["Ga", 0.4995, 0.9921, 0.6138], ["Ga", 0.6612, 0.3206, 0.6151], ["Ga", 0.8271, 0.6591, 0.6154], ["Ga", 0.8248, 0.1556, 0.614], ["N", 0.1606, 0.655, 0.5992], ["N", 0.3297, 0.9882, 0.6015], ["N", 0.1678, 0.1601, 0.6], ["N", 0.333, 0.491, 0.6027], ["N", 0.4984, 0.8243, 0.6004], ["N", 0.4998, 0.326, 0.5996], ["N", 0.6641, 0.6581, 0.6002], ["N", 0.8333, 0.9908, 0.6028], ["N", 0.6632, 0.1572, 0.5992], ["N", 0.83, 0.4923, 0.6025], ["N", 0.9978, 0.8254, 0.6015], ["N", 0.9972, 0.3225, 0.6008], ["Ga", 0.1658, 0.6656, 0.5571], ["Ga", 0.333, 0.9986, 0.5581], ["Ga", 0.1667, 0.1657, 0.5577], ["Ga", 0.334, 0.4984, 0.5585], ["Ga", 0.5006, 0.8326, 0.5579], ["Ga", 0.5003, 0.3329, 0.5577], ["Ga", 0.6662, 0.6656, 0.558], ["Ga", 0.8334, 0.9983, 0.5588], ["Ga", 0.6663, 0.166, 0.5573], ["Ga", 0.8325, 0.4991, 0.5585], ["Ga", 0.9995, 0.8324, 0.5584], ["Ga", 0.9998, 0.3319, 0.5579], ["N", 0.0, 0.5, 0.5439], ["N", 0.1667, 0.8333, 0.5439], ["N", 0.0, 0.0, 0.5439], ["N", 0.1667, 0.3333, 0.5439], ["N", 0.3333, 0.6667, 0.5439], ["N", 0.3333, 0.1667, 0.5439], ["N", 0.5, 0.5, 0.5439], ["N", 0.6667, 0.8333, 0.5439], ["N", 0.5, 0.0, 0.5439], ["N", 0.6667, 0.3333, 0.5439], ["N", 0.8333, 0.6667, 0.5439], ["N", 0.8333, 0.1667, 0.5439], ["Ga", 0.0, 0.5, 0.501], ["Ga", 0.1667, 0.8333, 0.501], ["Ga", 0.0, 0.0, 0.501], ["Ga", 0.1667, 0.3333, 0.501], ["Ga", 0.3333, 0.6667, 0.501], ["Ga", 0.3333, 0.1667, 0.501], ["Ga", 0.5, 0.5, 0.501], ["Ga", 0.6667, 0.8333, 0.501], ["Ga", 0.5, 0.0, 0.501], ["Ga", 0.6667, 0.3333, 0.501], ["Ga", 0.8333, 0.6667, 0.501], ["Ga", 0.8333, 0.1667, 0.501], ["N", 0.1667, 0.6667, 0.4869], ["N", 0.3333, 1.0, 0.4869], ["N", 0.1667, 0.1667, 0.4869], ["N", 0.3333, 0.5, 0.4869], ["N", 0.5, 0.8333, 0.4869], ["N", 0.5, 0.3333, 0.4869], ["N", 0.6667, 0.6667, 0.4869], ["N", 0.8333, 1.0, 0.4869], ["N", 0.6667, 0.1667, 0.4869], ["N", 0.8333, 0.5, 0.4869], ["N", 0.0, 0.8333, 0.4869], ["N", 1.0, 0.3333, 0.4869], ["Ga", 0.1667, 0.6667, 0.4441], ["Ga", 0.3333, 1.0, 0.4441], ["Ga", 0.1667, 0.1667, 0.4441], ["Ga", 0.3333, 0.5, 0.4441], ["Ga", 0.5, 0.8333, 0.4441], ["Ga", 0.5, 0.3333, 0.4441], ["Ga", 0.6667, 0.6667, 0.4441], ["Ga", 0.8333, 1.0, 0.4441], ["Ga", 0.6667, 0.1667, 0.4441], ["Ga", 0.8333, 0.5, 0.4441], ["Ga", 0.0, 0.8333, 0.4441], ["Ga", 1.0, 0.3333, 0.4441], ["N", 0.0, 0.5, 0.43], ["N", 0.1667, 0.8333, 0.43], ["N", 0.0, 0.0, 0.43], ["N", 0.1667, 0.3333, 0.43], ["N", 0.3333, 0.6667, 0.43], ["N", 0.3333, 0.1667, 0.43], ["N", 0.5, 0.5, 0.43], ["N", 0.6667, 0.8333, 0.43], ["N", 0.5, 0.0, 0.43], ["N", 0.6667, 0.3333, 0.43], ["N", 0.8333, 0.6667, 0.43], ["N", 0.8333, 0.1667, 0.43], ["Ga", 0.0, 0.5, 0.3872], ["Ga", 0.1667, 0.8333, 0.3872], ["Ga", 0.0, 0.0, 0.3872], ["Ga", 0.1667, 0.3333, 0.3872], ["Ga", 0.3333, 0.6667, 0.3872], ["Ga", 0.3333, 0.1667, 0.3872], ["Ga", 0.5, 0.5, 0.3872], ["Ga", 0.6667, 0.8333, 0.3872], ["Ga", 0.5, 0.0, 0.3872], ["Ga", 0.6667, 0.3333, 0.3872], ["Ga", 0.8333, 0.6667, 0.3872], ["Ga", 0.8333, 0.1667, 0.3872], ["N", 0.1667, 0.6667, 0.3731], ["N", 0.3333, 1.0, 0.3731], ["N", 0.1667, 0.1667, 0.3731], ["N", 0.3333, 0.5, 0.3731], ["N", 0.5, 0.8333, 0.3731], ["N", 0.5, 0.3333, 0.3731], ["N", 0.6667, 0.6667, 0.3731], ["N", 0.8333, 1.0, 0.3731], ["N", 0.6667, 0.1667, 0.3731], ["N", 0.8333, 0.5, 0.3731], ["N", 0.0, 0.8333, 0.3731], ["N", 1.0, 0.3333, 0.3731], ["H", 0.3333, 1.0, 0.3508], ["H", 0.1667, 0.1667, 0.3508], ["H", 0.3333, 0.5, 0.3508], ["H", 0.5, 0.8333, 0.3508], ["H", 0.6667, 0.6667, 0.3508], ["H", 0.6667, 0.1667, 0.3508], ["H", 0.8333, 0.5, 0.3508], ["H", 0.0, 0.8333, 0.3508], ["H", 1.0, 0.3333, 0.3508], ["Ga", 0.0042, 0.5046, 0.9992], ["Ga", 0.1666, 0.8343, 0.9986], ["Ga", 0.006, 0.01, 0.001], ["Ga", 0.1755, 0.3389, 0.0002], ["Ga", 0.3396, 0.6727, 0.0012], ["Ga", 0.339, 0.1701, 0.0005], ["Ga", 0.5057, 0.5055, 0.0023], ["Ga", 0.673, 0.8466, 0.9985], ["Ga", 0.5017, 0.0049, 0.0012], ["Ga", 0.6681, 0.3351, 0.9992], ["Ga", 0.8362, 0.6696, 0.002], ["Ga", 0.834, 0.1735, 0.0021], ["N", 0.1703, 0.6686, 0.0138], ["N", 0.3325, 0.0007, 0.0139], ["N", 0.175, 0.1732, 0.0146], ["N", 0.3382, 0.5055, 0.0148], ["N", 0.5052, 0.8399, 0.0142], ["N", 0.5031, 0.3374, 0.0145], ["N", 0.6714, 0.6774, 0.0135], ["N", 0.8376, 0.0068, 0.0144], ["N", 0.6668, 0.1701, 0.0152], ["N", 0.8359, 0.5006, 0.0141], ["N", 0.0016, 0.8398, 0.0139], ["N", 0.0076, 0.3393, 0.0133], ["Ga", 0.1669, 0.6668, 0.0566], ["Ga", 0.3327, 0.9996, 0.0568], ["Ga", 0.1681, 0.1677, 0.0572], ["Ga", 0.3336, 0.5005, 0.0573], ["Ga", 0.5012, 0.8343, 0.057], ["Ga", 0.5005, 0.3333, 0.0571], ["Ga", 0.6676, 0.6689, 0.0569], ["Ga", 0.8336, 0.0002, 0.057], ["Ga", 0.6664, 0.1672, 0.0574], ["Ga", 0.8334, 0.4991, 0.0569], ["Ga", 0.0008, 0.8346, 0.0568], ["Ga", 0.0016, 0.3348, 0.0567], ["N", 0.0, 0.5, 0.0709], ["N", 0.1667, 0.8333, 0.0709], ["N", 0.0, 0.0, 0.0709], ["N", 0.1667, 0.3333, 0.0709], ["N", 0.3333, 0.6667, 0.0709], ["N", 0.3333, 0.1667, 0.0709], ["N", 0.5, 0.5, 0.0709], ["N", 0.6667, 0.8333, 0.0709], ["N", 0.5, 0.0, 0.0709], ["N", 0.6667, 0.3333, 0.0709], ["N", 0.8333, 0.6667, 0.0709], ["N", 0.8333, 0.1667, 0.0709], ["Ga", 0.0, 0.5, 0.1138], ["Ga", 0.1667, 0.8333, 0.1138], ["Ga", 0.0, 0.0, 0.1138], ["Ga", 0.1667, 0.3333, 0.1138], ["Ga", 0.3333, 0.6667, 0.1138], ["Ga", 0.3333, 0.1667, 0.1138], ["Ga", 0.5, 0.5, 0.1138], ["Ga", 0.6667, 0.8333, 0.1138], ["Ga", 0.5, 0.0, 0.1138], ["Ga", 0.6667, 0.3333, 0.1138], ["Ga", 0.8333, 0.6667, 0.1138], ["Ga", 0.8333, 0.1667, 0.1138], ["N", 0.1667, 0.6667, 0.1278], ["N", 0.3333, 1.0, 0.1278], ["N", 0.1667, 0.1667, 0.1278], ["N", 0.3333, 0.5, 0.1278], ["N", 0.5, 0.8333, 0.1278], ["N", 0.5, 0.3333, 0.1278], ["N", 0.6667, 0.6667, 0.1278], ["N", 0.8333, 1.0, 0.1278], ["N", 0.6667, 0.1667, 0.1278], ["N", 0.8333, 0.5, 0.1278], ["N", 0.0, 0.8333, 0.1278], ["N", 1.0, 0.3333, 0.1278], ["Ga", 0.1667, 0.6667, 0.1707], ["Ga", 0.3333, 1.0, 0.1707], ["Ga", 0.1667, 0.1667, 0.1707], ["Ga", 0.3333, 0.5, 0.1707], ["Ga", 0.5, 0.8333, 0.1707], ["Ga", 0.5, 0.3333, 0.1707], ["Ga", 0.6667, 0.6667, 0.1707], ["Ga", 0.8333, 1.0, 0.1707], ["Ga", 0.6667, 0.1667, 0.1707], ["Ga", 0.8333, 0.5, 0.1707], ["Ga", 0.0, 0.8333, 0.1707], ["Ga", 1.0, 0.3333, 0.1707], ["N", 0.0, 0.5, 0.1847], ["N", 0.1667, 0.8333, 0.1847], ["N", 0.0, 0.0, 0.1847], ["N", 0.1667, 0.3333, 0.1847], ["N", 0.3333, 0.6667, 0.1847], ["N", 0.3333, 0.1667, 0.1847], ["N", 0.5, 0.5, 0.1847], ["N", 0.6667, 0.8333, 0.1847], ["N", 0.5, 0.0, 0.1847], ["N", 0.6667, 0.3333, 0.1847], ["N", 0.8333, 0.6667, 0.1847], ["N", 0.8333, 0.1667, 0.1847], ["Ga", 0.0, 0.5, 0.2276], ["Ga", 0.1667, 0.8333, 0.2276], ["Ga", 0.0, 0.0, 0.2276], ["Ga", 0.1667, 0.3333, 0.2276], ["Ga", 0.3333, 0.6667, 0.2276], ["Ga", 0.3333, 0.1667, 0.2276], ["Ga", 0.5, 0.5, 0.2276], ["Ga", 0.6667, 0.8333, 0.2276], ["Ga", 0.5, 0.0, 0.2276], ["Ga", 0.6667, 0.3333, 0.2276], ["Ga", 0.8333, 0.6667, 0.2276], ["Ga", 0.8333, 0.1667, 0.2276], ["N", 0.1667, 0.6667, 0.2417], ["N", 0.3333, 1.0, 0.2417], ["N", 0.1667, 0.1667, 0.2417], ["N", 0.3333, 0.5, 0.2417], ["N", 0.5, 0.8333, 0.2417], ["N", 0.5, 0.3333, 0.2417], ["N", 0.6667, 0.6667, 0.2417], ["N", 0.8333, 1.0, 0.2417], ["N", 0.6667, 0.1667, 0.2417], ["N", 0.8333, 0.5, 0.2417], ["N", 0.0, 0.8333, 0.2417], ["N", 1.0, 0.3333, 0.2417], ["H", 0.3333, 1.0, 0.264], ["H", 0.1667, 0.1667, 0.264], ["H", 0.3333, 0.5, 0.264], ["H", 0.5, 0.8333, 0.264], ["H", 0.6667, 0.6667, 0.264], ["H", 0.6667, 0.1667, 0.264], ["H", 0.8333, 0.5, 0.264], ["H", 0.0, 0.8333, 0.264], ["H", 1.0, 0.3333, 0.264], ["Ga", 0.4837, 0.8055, 0.6668], ["O", 0.832, 0.1875, 0.962], ["Al", 0.1143, 0.3815, 0.8334], ["O", 0.7694, 0.2383, 0.8134], ["Ga", 0.5586, 0.9098, 0.8414], ["Al", 0.1466, 0.6305, 0.6734], ["O", 0.4662, 0.7668, 0.7056], ["O", 0.8191, 0.1771, 0.6546], ["O", 0.9449, 0.7473, 0.81], ["O", 0.5461, 0.4783, 0.6546], ["O", 0.6072, 0.4468, 0.9086], ["O", 0.4598, 0.8196, 0.806], ["O", 0.7381, 0.9709, 0.8242], ["Al", 0.0119, 0.9712, 0.7222], ["O", 0.6825, 0.0347, 0.7051], ["O", 0.3778, 0.4855, 0.7378], ["Al", 0.0247, 0.1469, 0.8927], ["O", 0.4079, 0.2024, 0.7493], ["O", 0.8585, 0.8023, 0.8595], ["Al", 0.6571, 0.8509, 0.7169], ["O", 0.912, 0.5567, 0.8561], ["Al", 0.1939, 0.1852, 0.9443], ["O", 0.5403, 0.1738, 0.7009], ["Al", 0.0742, 0.8928, 0.7906], ["O", 0.4287, 0.968, 0.8491], ["Al", 0.3215, 0.1707, 0.7829], ["O", 0.2, 0.5286, 0.6997], ["O", 0.0476, 0.62, 0.7088], ["Ga", 0.6711, 0.5692, 0.9393], ["O", 0.6721, 0.077, 0.8655], ["O", 0.9883, 0.4991, 0.9575], ["O", 0.3856, 0.6809, 0.9612], ["Ga", 0.3635, 0.3034, 0.8486], ["O", 0.6771, 0.7008, 0.9114], ["O", 0.4922, 0.9974, 0.7565], ["O", 0.5512, 0.1748, 0.9076], ["O", 0.8286, 0.6398, 0.9616], ["O", 0.4165, 0.2962, 0.8091], ["O", 0.5141, 0.5216, 0.9614], ["O", 0.6533, 0.6849, 0.7125], ["O", 0.9466, 0.2908, 0.7047], ["O", 0.2166, 0.5437, 0.8133], ["O", 0.0124, 0.267, 0.8057], ["Al", 0.2856, 0.9879, 0.841], ["Al", 0.3672, 0.5223, 0.9452], ["O", 0.9974, 0.0029, 0.8018], ["O", 0.3449, 0.1779, 0.6534], ["Al", 0.0425, 0.4617, 0.72], ["O", 0.5211, 0.4822, 0.8511], ["O", 0.0556, 0.9956, 0.6556], ["Al", 0.8662, 0.0591, 0.9425], ["O", 0.3353, 0.1597, 0.9585], ["Ga", 0.5463, 0.5617, 0.8863], ["Al", 0.6845, 0.3507, 0.8976], ["Al", 0.0021, 0.8213, 0.6667], ["O", 0.4493, 0.826, 0.9092], ["Al", 0.8876, 0.3057, 0.7815], ["Ga", 0.8642, 0.8088, 0.9006], ["O", 0.1302, 0.7978, 0.9606], ["Al", 0.6699, 0.6053, 0.6797], ["O", 0.522, 0.9806, 0.6542], ["Al", 0.9949, 0.4921, 0.8792], ["O", 0.8602, 0.4057, 0.9081], ["O", 0.0966, 0.7181, 0.7724], ["O", 0.5148, 0.5975, 0.795], ["O", 0.8526, 0.9674, 0.7208], ["Al", 0.9874, 0.3029, 0.6667], ["Al", 0.0271, 0.1542, 0.7816], ["Ga", 0.4096, 0.6414, 0.8185], ["Al", 0.9671, 0.7315, 0.8484], ["O", 0.0524, 0.9035, 0.7532], ["O", 0.7178, 0.2919, 0.7503], ["Al", 0.8044, 0.4001, 0.8316], ["O", 0.8623, 0.6038, 0.7502], ["O", 0.9552, 0.4827, 0.8007], ["Al", 0.2124, 0.186, 0.6745], ["Al", 0.3078, 0.2853, 0.7321], ["O", 0.222, 0.338, 0.8521], ["Al", 0.5519, 0.6095, 0.7521], ["O", 0.1968, 0.2133, 0.7671], ["O", 0.83, 0.6926, 0.6565], ["O", 0.2486, 0.0113, 0.8029], ["O", 0.9463, 0.7056, 0.9094], ["O", 0.3083, 0.6848, 0.6525], ["Ga", 0.8825, 0.9458, 0.8348], ["Al", 0.5154, 0.3067, 0.6773], ["Ga", 0.707, 0.4458, 0.7364], ["O", 0.119, 0.7652, 0.6547], ["Al", 0.4675, 0.8408, 0.7679], ["O", 0.1681, 0.5859, 0.8884], ["O", 0.597, 0.4826, 0.7609], ["Al", 0.5385, 0.1287, 0.8682], ["O", 0.375, 0.1515, 0.8601], ["O", 0.6351, 0.3063, 0.96], ["O", 0.461, 0.7123, 0.857], ["O", 0.4869, 0.9991, 0.96], ["O", 0.3901, 0.5455, 0.9072], ["O", 0.7391, 0.4884, 0.809], ["Al", 0.5058, 0.8567, 0.9441], ["Al", 0.4938, 0.1555, 0.9442], ["Al", 0.6413, 0.1316, 0.6754], ["O", 0.0064, 0.8285, 0.7041], ["O", 0.3705, 0.3096, 0.6961], ["O", 0.1379, 0.1399, 0.7113], ["O", 0.67, 0.3128, 0.8601], ["O", 0.0217, 0.0746, 0.9624], ["O", 0.0444, 0.438, 0.757], ["Al", 0.35, 0.6743, 0.8895], ["O", 0.1284, 0.2769, 0.6558], ["Al", 0.8988, 0.5987, 0.7879], ["O", 0.9628, 0.3523, 0.8549], ["Al", 0.912, 0.3343, 0.9373], ["Ga", 0.57, 0.4696, 0.8031], ["Al", 0.8451, 0.1256, 0.7232], ["Al", 0.822, 0.1553, 0.8416], ["Al", 0.5388, 0.1511, 0.7393], ["O", 0.1823, 0.1788, 0.9073], ["O", 0.8912, 0.1608, 0.7603], ["O", 0.6276, 0.7788, 0.6555], ["O", 0.6328, 0.2716, 0.6536], ["Al", 0.0245, 0.7328, 0.7352], ["O", 0.0234, 0.4721, 0.6545], ["O", 0.3068, 0.6786, 0.7575], ["Al", 0.3394, 0.6121, 0.7241], ["O", 0.8971, 0.9802, 0.9112], ["O", 0.6676, 0.4574, 0.6982], ["O", 0.2293, 0.3574, 0.9596], ["Al", 0.9891, 0.6649, 0.9432], ["O", 0.6846, 0.9044, 0.9581], ["O", 0.1332, 0.8595, 0.8544], ["O", 0.5893, 0.7916, 0.7536], ["O", 0.9498, 0.1081, 0.8577], ["Al", 0.1461, 0.5873, 0.7805], ["O", 0.9635, 0.2277, 0.9182]]}, "structure_after_r2scan": {"lattice_angstrom": [[9.567, 5.524, 0.0], [-9.567, 5.524, 0.0], [0.0, 0.0, 45.638]], "sites_fractional": [["Ga", 0.9963, 0.4915, 0.6139], ["Ga", 0.1622, 0.821, 0.6146], ["Ga", 0.0051, 0.9984, 0.6158], ["Ga", 0.1633, 0.3233, 0.6147], ["Ga", 0.3263, 0.6598, 0.613], ["Ga", 0.3341, 0.1618, 0.6141], ["Ga", 0.5026, 0.4921, 0.616], ["Ga", 0.6625, 0.8212, 0.616], ["Ga", 0.499, 0.994, 0.6138], ["Ga", 0.66, 0.3222, 0.6151], ["Ga", 0.8263, 0.6609, 0.6154], ["Ga", 0.8243, 0.1577, 0.6143], ["N", 0.16, 0.657, 0.5992], ["N", 0.329, 0.99, 0.6016], ["N", 0.1666, 0.1618, 0.5999], ["N", 0.3318, 0.4928, 0.6027], ["N", 0.4976, 0.8256, 0.6004], ["N", 0.4988, 0.3273, 0.5995], ["N", 0.6638, 0.6598, 0.6], ["N", 0.832, 0.9922, 0.6029], ["N", 0.6627, 0.1589, 0.5992], ["N", 0.8294, 0.494, 0.6025], ["N", 0.9971, 0.8269, 0.6013], ["N", 0.9964, 0.3244, 0.6007], ["Ga", 0.1658, 0.6658, 0.5572], ["Ga", 0.3329, 0.9988, 0.5583], ["Ga", 0.1667, 0.166, 0.5578], ["Ga", 0.3338, 0.4986, 0.5587], ["Ga", 0.5004, 0.8328, 0.558], ["Ga", 0.5002, 0.333, 0.5578], ["Ga", 0.6663, 0.6658, 0.558], ["Ga", 0.8333, 0.9986, 0.559], ["Ga", 0.6662, 0.1661, 0.5574], ["Ga", 0.8324, 0.4993, 0.5587], ["Ga", 0.9994, 0.8325, 0.5584], ["Ga", 0.9997, 0.332, 0.5579], ["N", 0.0, 0.5, 0.5439], ["N", 0.1667, 0.8333, 0.5439], ["N", 0.0, 0.0, 0.5439], ["N", 0.1667, 0.3333, 0.5439], ["N", 0.3333, 0.6667, 0.5439], ["N", 0.3333, 0.1667, 0.5439], ["N", 0.5, 0.5, 0.5439], ["N", 0.6667, 0.8333, 0.5439], ["N", 0.5, 0.0, 0.5439], ["N", 0.6667, 0.3333, 0.5439], ["N", 0.8333, 0.6667, 0.5439], ["N", 0.8333, 0.1667, 0.5439], ["Ga", 0.0, 0.5, 0.501], ["Ga", 0.1667, 0.8333, 0.501], ["Ga", 0.0, 0.0, 0.501], ["Ga", 0.1667, 0.3333, 0.501], ["Ga", 0.3333, 0.6667, 0.501], ["Ga", 0.3333, 0.1667, 0.501], ["Ga", 0.5, 0.5, 0.501], ["Ga", 0.6667, 0.8333, 0.501], ["Ga", 0.5, 0.0, 0.501], ["Ga", 0.6667, 0.3333, 0.501], ["Ga", 0.8333, 0.6667, 0.501], ["Ga", 0.8333, 0.1667, 0.501], ["N", 0.1667, 0.6667, 0.4869], ["N", 0.3333, 1.0, 0.4869], ["N", 0.1667, 0.1667, 0.4869], ["N", 0.3333, 0.5, 0.4869], ["N", 0.5, 0.8333, 0.4869], ["N", 0.5, 0.3333, 0.4869], ["N", 0.6667, 0.6667, 0.4869], ["N", 0.8333, 1.0, 0.4869], ["N", 0.6667, 0.1667, 0.4869], ["N", 0.8333, 0.5, 0.4869], ["N", 0.0, 0.8333, 0.4869], ["N", 1.0, 0.3333, 0.4869], ["Ga", 0.1667, 0.6667, 0.4441], ["Ga", 0.3333, 1.0, 0.4441], ["Ga", 0.1667, 0.1667, 0.4441], ["Ga", 0.3333, 0.5, 0.4441], ["Ga", 0.5, 0.8333, 0.4441], ["Ga", 0.5, 0.3333, 0.4441], ["Ga", 0.6667, 0.6667, 0.4441], ["Ga", 0.8333, 1.0, 0.4441], ["Ga", 0.6667, 0.1667, 0.4441], ["Ga", 0.8333, 0.5, 0.4441], ["Ga", 0.0, 0.8333, 0.4441], ["Ga", 1.0, 0.3333, 0.4441], ["N", 0.0, 0.5, 0.43], ["N", 0.1667, 0.8333, 0.43], ["N", 0.0, 0.0, 0.43], ["N", 0.1667, 0.3333, 0.43], ["N", 0.3333, 0.6667, 0.43], ["N", 0.3333, 0.1667, 0.43], ["N", 0.5, 0.5, 0.43], ["N", 0.6667, 0.8333, 0.43], ["N", 0.5, 0.0, 0.43], ["N", 0.6667, 0.3333, 0.43], ["N", 0.8333, 0.6667, 0.43], ["N", 0.8333, 0.1667, 0.43], ["Ga", 0.0, 0.5, 0.3872], ["Ga", 0.1667, 0.8333, 0.3872], ["Ga", 0.0, 0.0, 0.3872], ["Ga", 0.1667, 0.3333, 0.3872], ["Ga", 0.3333, 0.6667, 0.3872], ["Ga", 0.3333, 0.1667, 0.3872], ["Ga", 0.5, 0.5, 0.3872], ["Ga", 0.6667, 0.8333, 0.3872], ["Ga", 0.5, 0.0, 0.3872], ["Ga", 0.6667, 0.3333, 0.3872], ["Ga", 0.8333, 0.6667, 0.3872], ["Ga", 0.8333, 0.1667, 0.3872], ["N", 0.1667, 0.6667, 0.3731], ["N", 0.3333, 1.0, 0.3731], ["N", 0.1667, 0.1667, 0.3731], ["N", 0.3333, 0.5, 0.3731], ["N", 0.5, 0.8333, 0.3731], ["N", 0.5, 0.3333, 0.3731], ["N", 0.6667, 0.6667, 0.3731], ["N", 0.8333, 1.0, 0.3731], ["N", 0.6667, 0.1667, 0.3731], ["N", 0.8333, 0.5, 0.3731], ["N", 0.0, 0.8333, 0.3731], ["N", 1.0, 0.3333, 0.3731], ["H", 0.3333, 1.0, 0.3508], ["H", 0.1667, 0.1667, 0.3508], ["H", 0.3333, 0.5, 0.3508], ["H", 0.5, 0.8333, 0.3508], ["H", 0.6667, 0.6667, 0.3508], ["H", 0.6667, 0.1667, 0.3508], ["H", 0.8333, 0.5, 0.3508], ["H", 0.0, 0.8333, 0.3508], ["H", 1.0, 0.3333, 0.3508], ["Ga", 0.0038, 0.5068, 0.9987], ["Ga", 0.1665, 0.8362, 0.9983], ["Ga", 0.0056, 0.0119, 0.0006], ["Ga", 0.1753, 0.341, 0.0], ["Ga", 0.3396, 0.6748, 0.0011], ["Ga", 0.3384, 0.1719, 0.0001], ["Ga", 0.5055, 0.5073, 0.0017], ["Ga", 0.6728, 0.8488, 0.9982], ["Ga", 0.5018, 0.0073, 0.0009], ["Ga", 0.6676, 0.3369, 0.999], ["Ga", 0.8358, 0.6714, 0.0018], ["Ga", 0.834, 0.1758, 0.0018], ["N", 0.1703, 0.6704, 0.0137], ["N", 0.3325, 0.0028, 0.0138], ["N", 0.1746, 0.1751, 0.0144], ["N", 0.3384, 0.5074, 0.0147], ["N", 0.5054, 0.8422, 0.0142], ["N", 0.5027, 0.3393, 0.0143], ["N", 0.6711, 0.6791, 0.0134], ["N", 0.8376, 0.009, 0.0143], ["N", 0.667, 0.172, 0.0151], ["N", 0.8356, 0.5024, 0.014], ["N", 0.0015, 0.8418, 0.0138], ["N", 0.0076, 0.3416, 0.0131], ["Ga", 0.1668, 0.6669, 0.0565], ["Ga", 0.3327, 0.9999, 0.0566], ["Ga", 0.1681, 0.1679, 0.057], ["Ga", 0.3337, 0.5007, 0.0572], ["Ga", 0.5012, 0.8347, 0.0569], ["Ga", 0.5004, 0.3336, 0.0569], ["Ga", 0.6676, 0.6691, 0.0567], ["Ga", 0.8335, 0.0005, 0.0568], ["Ga", 0.6663, 0.1673, 0.0573], ["Ga", 0.8334, 0.4993, 0.0567], ["Ga", 0.0007, 0.8348, 0.0566], ["Ga", 0.0017, 0.3351, 0.0565], ["N", 0.0, 0.5, 0.0709], ["N", 0.1667, 0.8333, 0.0709], ["N", 0.0, 0.0, 0.0709], ["N", 0.1667, 0.3333, 0.0709], ["N", 0.3333, 0.6667, 0.0709], ["N", 0.3333, 0.1667, 0.0709], ["N", 0.5, 0.5, 0.0709], ["N", 0.6667, 0.8333, 0.0709], ["N", 0.5, 0.0, 0.0709], ["N", 0.6667, 0.3333, 0.0709], ["N", 0.8333, 0.6667, 0.0709], ["N", 0.8333, 0.1667, 0.0709], ["Ga", 0.0, 0.5, 0.1138], ["Ga", 0.1667, 0.8333, 0.1138], ["Ga", 0.0, 0.0, 0.1138], ["Ga", 0.1667, 0.3333, 0.1138], ["Ga", 0.3333, 0.6667, 0.1138], ["Ga", 0.3333, 0.1667, 0.1138], ["Ga", 0.5, 0.5, 0.1138], ["Ga", 0.6667, 0.8333, 0.1138], ["Ga", 0.5, 0.0, 0.1138], ["Ga", 0.6667, 0.3333, 0.1138], ["Ga", 0.8333, 0.6667, 0.1138], ["Ga", 0.8333, 0.1667, 0.1138], ["N", 0.1667, 0.6667, 0.1278], ["N", 0.3333, 1.0, 0.1278], ["N", 0.1667, 0.1667, 0.1278], ["N", 0.3333, 0.5, 0.1278], ["N", 0.5, 0.8333, 0.1278], ["N", 0.5, 0.3333, 0.1278], ["N", 0.6667, 0.6667, 0.1278], ["N", 0.8333, 1.0, 0.1278], ["N", 0.6667, 0.1667, 0.1278], ["N", 0.8333, 0.5, 0.1278], ["N", 0.0, 0.8333, 0.1278], ["N", 1.0, 0.3333, 0.1278], ["Ga", 0.1667, 0.6667, 0.1707], ["Ga", 0.3333, 1.0, 0.1707], ["Ga", 0.1667, 0.1667, 0.1707], ["Ga", 0.3333, 0.5, 0.1707], ["Ga", 0.5, 0.8333, 0.1707], ["Ga", 0.5, 0.3333, 0.1707], ["Ga", 0.6667, 0.6667, 0.1707], ["Ga", 0.8333, 1.0, 0.1707], ["Ga", 0.6667, 0.1667, 0.1707], ["Ga", 0.8333, 0.5, 0.1707], ["Ga", 0.0, 0.8333, 0.1707], ["Ga", 1.0, 0.3333, 0.1707], ["N", 0.0, 0.5, 0.1847], ["N", 0.1667, 0.8333, 0.1847], ["N", 0.0, 0.0, 0.1847], ["N", 0.1667, 0.3333, 0.1847], ["N", 0.3333, 0.6667, 0.1847], ["N", 0.3333, 0.1667, 0.1847], ["N", 0.5, 0.5, 0.1847], ["N", 0.6667, 0.8333, 0.1847], ["N", 0.5, 0.0, 0.1847], ["N", 0.6667, 0.3333, 0.1847], ["N", 0.8333, 0.6667, 0.1847], ["N", 0.8333, 0.1667, 0.1847], ["Ga", 0.0, 0.5, 0.2276], ["Ga", 0.1667, 0.8333, 0.2276], ["Ga", 0.0, 0.0, 0.2276], ["Ga", 0.1667, 0.3333, 0.2276], ["Ga", 0.3333, 0.6667, 0.2276], ["Ga", 0.3333, 0.1667, 0.2276], ["Ga", 0.5, 0.5, 0.2276], ["Ga", 0.6667, 0.8333, 0.2276], ["Ga", 0.5, 0.0, 0.2276], ["Ga", 0.6667, 0.3333, 0.2276], ["Ga", 0.8333, 0.6667, 0.2276], ["Ga", 0.8333, 0.1667, 0.2276], ["N", 0.1667, 0.6667, 0.2417], ["N", 0.3333, 1.0, 0.2417], ["N", 0.1667, 0.1667, 0.2417], ["N", 0.3333, 0.5, 0.2417], ["N", 0.5, 0.8333, 0.2417], ["N", 0.5, 0.3333, 0.2417], ["N", 0.6667, 0.6667, 0.2417], ["N", 0.8333, 1.0, 0.2417], ["N", 0.6667, 0.1667, 0.2417], ["N", 0.8333, 0.5, 0.2417], ["N", 0.0, 0.8333, 0.2417], ["N", 1.0, 0.3333, 0.2417], ["H", 0.3333, 1.0, 0.264], ["H", 0.1667, 0.1667, 0.264], ["H", 0.3333, 0.5, 0.264], ["H", 0.5, 0.8333, 0.264], ["H", 0.6667, 0.6667, 0.264], ["H", 0.6667, 0.1667, 0.264], ["H", 0.8333, 0.5, 0.264], ["H", 0.0, 0.8333, 0.264], ["H", 1.0, 0.3333, 0.264], ["Ga", 0.4822, 0.8088, 0.6671], ["O", 0.8321, 0.1926, 0.9617], ["Al", 0.1113, 0.3894, 0.8337], ["O", 0.7678, 0.2454, 0.8135], ["Ga", 0.5538, 0.9173, 0.8416], ["Al", 0.1447, 0.6353, 0.6736], ["O", 0.4631, 0.7733, 0.7058], ["O", 0.8177, 0.1828, 0.6546], ["O", 0.9401, 0.754, 0.8099], ["O", 0.5447, 0.4833, 0.6542], ["O", 0.607, 0.4572, 0.9081], ["O", 0.4556, 0.8272, 0.8062], ["O", 0.7335, 0.9783, 0.8244], ["Al", 0.0091, 0.9777, 0.7225], ["O", 0.6808, 0.0409, 0.7049], ["O", 0.3749, 0.4929, 0.7378], ["Al", 0.0243, 0.1564, 0.8922], ["O", 0.404, 0.2102, 0.7494], ["O", 0.8516, 0.8077, 0.8593], ["Al", 0.6545, 0.8572, 0.7176], ["O", 0.9096, 0.5651, 0.856], ["Al", 0.1925, 0.1886, 0.9438], ["O", 0.5353, 0.1784, 0.7006], ["Al", 0.0704, 0.8999, 0.7907], ["O", 0.4228, 0.9747, 0.8491], ["Al", 0.3172, 0.1791, 0.783], ["O", 0.1968, 0.534, 0.7], ["O", 0.0453, 0.6268, 0.7088], ["Ga", 0.6714, 0.5798, 0.9386], ["O", 0.667, 0.0845, 0.8657], ["O", 0.987, 0.5037, 0.9573], ["O", 0.3851, 0.6844, 0.9612], ["Ga", 0.3604, 0.3129, 0.8488], ["O", 0.6747, 0.7109, 0.9114], ["O", 0.4865, 0.0034, 0.7559], ["O", 0.5473, 0.1824, 0.9073], ["O", 0.827, 0.6439, 0.9614], ["O", 0.4102, 0.3059, 0.8091], ["O", 0.5133, 0.5258, 0.961], ["O", 0.6499, 0.6921, 0.7124], ["O", 0.9446, 0.2973, 0.7049], ["O", 0.2128, 0.5519, 0.8137], ["O", 0.0131, 0.2764, 0.8056], ["Al", 0.2809, 0.9969, 0.8412], ["Al", 0.3658, 0.5259, 0.945], ["O", 0.993, 0.0096, 0.8018], ["O", 0.3424, 0.1844, 0.6533], ["Al", 0.0394, 0.4685, 0.7204], ["O", 0.5178, 0.4919, 0.8509], ["O", 0.0538, 0.9987, 0.6553], ["Al", 0.8667, 0.066, 0.9422], ["O", 0.3334, 0.1624, 0.9582], ["Ga", 0.5445, 0.5726, 0.8859], ["Al", 0.6811, 0.3582, 0.8974], ["Al", 1.0, 0.8254, 0.667], ["O", 0.4459, 0.8315, 0.9094], ["Al", 0.889, 0.3142, 0.7822], ["Ga", 0.8617, 0.8175, 0.9002], ["O", 0.1292, 0.801, 0.9604], ["Al", 0.6658, 0.6136, 0.6794], ["O", 0.5229, 0.9841, 0.654], ["Al", 0.9915, 0.4998, 0.8791], ["O", 0.8566, 0.4116, 0.9079], ["O", 0.0936, 0.7254, 0.7726], ["O", 0.5101, 0.6049, 0.7949], ["O", 0.8496, 0.9742, 0.7213], ["Al", 0.9855, 0.3077, 0.6671], ["Al", 0.0238, 0.1609, 0.7817], ["Ga", 0.4058, 0.6491, 0.8186], ["Al", 0.9621, 0.7393, 0.8482], ["O", 0.0508, 0.911, 0.7533], ["O", 0.7122, 0.2991, 0.7493], ["Al", 0.8016, 0.4073, 0.8316], ["O", 0.8599, 0.6107, 0.7502], ["O", 0.9524, 0.4903, 0.8008], ["Al", 0.2111, 0.1924, 0.6748], ["Al", 0.3054, 0.2937, 0.7321], ["O", 0.2174, 0.3453, 0.8528], ["Al", 0.548, 0.6169, 0.7527], ["O", 0.1924, 0.22, 0.7667], ["O", 0.8282, 0.6979, 0.6562], ["O", 0.2446, 0.0197, 0.803], ["O", 0.9432, 0.7141, 0.9094], ["O", 0.3065, 0.6896, 0.6525], ["Ga", 0.8781, 0.9533, 0.8346], ["Al", 0.5138, 0.3138, 0.6774], ["Ga", 0.7031, 0.4545, 0.7362], ["O", 0.1163, 0.7687, 0.6547], ["Al", 0.4638, 0.8486, 0.7681], ["O", 0.164, 0.5939, 0.8888], ["O", 0.5943, 0.4911, 0.761], ["Al", 0.5335, 0.1365, 0.8678], ["O", 0.3726, 0.1608, 0.8599], ["O", 0.6334, 0.3067, 0.96], ["O", 0.4568, 0.719, 0.8573], ["O", 0.4864, 0.0023, 0.9598], ["O", 0.387, 0.5516, 0.9071], ["O", 0.7353, 0.4943, 0.8089], ["Al", 0.5056, 0.8603, 0.944], ["Al", 0.4917, 0.1581, 0.9439], ["Al", 0.6376, 0.1361, 0.6757], ["O", 0.0033, 0.8347, 0.7043], ["O", 0.3682, 0.3162, 0.6961], ["O", 0.1345, 0.1454, 0.711], ["O", 0.6667, 0.3205, 0.86], ["O", 0.0207, 0.0779, 0.9621], ["O", 0.043, 0.4457, 0.7572], ["Al", 0.3458, 0.6805, 0.8897], ["O", 0.1255, 0.2808, 0.6557], ["Al", 0.8951, 0.6052, 0.788], ["O", 0.9588, 0.3601, 0.8548], ["Al", 0.9093, 0.3399, 0.937], ["Ga", 0.5667, 0.4779, 0.8031], ["Al", 0.8415, 0.1324, 0.7236], ["Al", 0.8167, 0.1615, 0.8421], ["Al", 0.5341, 0.1586, 0.7392], ["O", 0.18, 0.1835, 0.9069], ["O", 0.8884, 0.1688, 0.7605], ["O", 0.6233, 0.7771, 0.6555], ["O", 0.6298, 0.2753, 0.6535], ["Al", 0.0228, 0.7404, 0.7355], ["O", 0.0231, 0.4767, 0.6544], ["O", 0.3036, 0.686, 0.7576], ["Al", 0.3359, 0.6191, 0.7244], ["O", 0.8954, 0.9891, 0.9106], ["O", 0.6643, 0.4654, 0.6979], ["O", 0.2291, 0.3605, 0.9594], ["Al", 0.9873, 0.6703, 0.9428], ["O", 0.6843, 0.9087, 0.958], ["O", 0.127, 0.8701, 0.8543], ["O", 0.5858, 0.7989, 0.754], ["O", 0.9465, 0.1161, 0.8575], ["Al", 0.1437, 0.5955, 0.7808], ["O", 0.9637, 0.2366, 0.9178]]}, "definitions": "The barrier for holes is the channel's valence edge less the insulator's, and that for electrons is the insulator's conduction edge less the channel's. By our own rule, the glass's valence edge passes over one filled level for every 20 anions, which in oxides usually puts it 0.2 to 0.7 eV under the highest, and with nitrogen can put it further. Its conduction edge passes over up to as many empty levels that are spread over fewer than ten atoms.", "run_times": ["r²SCAN and HSE06 on the channel's crystal (4 atoms): 11 s on 16 vCPUs (Intel Xeon).", "melt, quench and vibrations of the glass with PET-MAD, 6 runs (125 atoms): 2,874 to 4,564 s each on 4 vCPUs (AMD EPYC).", "r²SCAN relaxation of the glass in the DFT code, 6 runs (125 atoms): 117 to 201 s each on 16 vCPUs (AMD EPYC).", "levels of the glass in the DFT code, once with HSE06 and twice with dielectric-dependent PBE0, 6 runs (125 atoms): 174 to 413 s each on 16 vCPUs (AMD EPYC, Intel Xeon).", "melt and quench of the insulator on the channel with PET-MAD, 10 runs (302 atoms): 736 to 3,460 s each on 16 vCPUs (AMD EPYC, Intel Xeon).", "r²SCAN relaxation of the stack in the DFT code, 10 runs (392 atoms): 294 to 611 s each on 16 vCPUs (AMD EPYC, Intel Xeon)."]}